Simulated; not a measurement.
{"formula": "Hf2ZrIr2In3", "space_group": "Amm2", "property": "electric field gradients and quadrupole couplings", "method": {"name": "r²SCAN", "program": "dft", "known_error": "These runs use's own PAW data, which differ from the ground state's."}, "notes": ["The gradients are for atoms at rest. Vzz is the tensor's principal value of largest size. A coupling is the size of eQVzz/h, for the isotope's tabulated quadrupole moment Q (Stone, IAEA, INDC(NDS)-0833, 2021). A site's number counts its element's sites in the structure's order.", "Spin–orbit coupling is left out, which can move the gradients at and beside Hf, Ir and In. In our tests it moved some heavy elements' by next to nothing, and Bi's in Bi₂Se₃ by over half."], "caution": "Some of these results are doubtful; see the notes after them.", "structure": {"cell": {"a": 3.265, "b": 12.998, "c": 7.489}, "sites": [["Hf", "4d", 0, 0.2113, 0], ["Zr", "2a", 0, 0, 0.3676], ["Ir", "4e", 0.5, 0.168, 0.2882], ["In", "2b", 0.5, 0, 0.0205], ["In", "4e", 0.5, 0.1155, 0.674]], "relaxed_in": "r²SCAN", "starting_structure": "a calculated one from the Open Quantum Materials Database"}, "values": {"sites": {"Hf": {"Vzz_1e21_V_per_m2": 29.5, "asymmetry": 0.29, "isotope": "177Hf", "quadrupole_coupling_size_MHz": 2403, "highest_NQR_line_MHz": 511}, "Zr": {"Vzz_1e21_V_per_m2": 10.5, "asymmetry": 0.29, "isotope": "91Zr", "quadrupole_coupling_size_MHz": 44.7, "highest_NQR_line_MHz": 13.2}, "Ir": {"Vzz_1e21_V_per_m2": 23.5, "asymmetry": 0.06, "Vzz_axis": "along a", "isotope": "191Ir", "quadrupole_coupling_size_MHz": 464, "highest_NQR_line_MHz": 232}, "In1": {"Vzz_1e21_V_per_m2": -8.46, "asymmetry": 0.47, "isotope": "115In", "quadrupole_coupling_size_MHz": 158, "highest_NQR_line_MHz": 25.8}, "In2": {"Vzz_1e21_V_per_m2": -9.12, "asymmetry": 0.34, "isotope": "115In", "quadrupole_coupling_size_MHz": 170, "highest_NQR_line_MHz": 28.1}}}, "ground_state": {"method": "r²SCAN", "program": "dft", "energy_above_hull_meV_per_atom": 0, "magnetic_order": "none"}, "notes_on_the_results": {"notes": ["By Löwdin's projections in the DFT code, Ir's d orbitals hold 8.00 electrons, and dxy + dx²−y² − (dxz + dyz)/2 − dz² is +0.06, with z along the axis of Vzz. These counts move charge from anions to cations, so they compare only between sites with like neighbours, and to about 0.03 electron. A positive imbalance makes Vzz more positive, but uneven p orbitals, which aren't counted, often outweigh it.", "The gradient at Ir is less sure than the known error says.", "At Hf, Zr, In1 and In2, a coarser mesh of k-points may change the gradient by up to a quarter, or by 0.04 × 10²¹ V/m² where it is small."]}, "run_times": {"this_property": ["r²SCAN single point with electric field gradients (8 atoms, 2,496 k-points): 4.4 min on 4 vCPUs (Intel Xeon).", "r²SCAN single point with electric field gradients on a coarser k-mesh as a check (8 atoms, 1,200 k-points): 1.9 min on 4 vCPUs (Intel Xeon).", "r²SCAN single point (8 atoms, 600 k-points): 60 s on 4 vCPUs (AMD EPYC).", "Together these used 29 vCPU-minutes."]}}